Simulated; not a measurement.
{"formula": "LiAgHg2Br6", "space_group": "R-3", "property": "Bader charges", "method": {"name": "r²SCAN+rVV10, with Bader's analysis of the density", "program": "our DFT code", "known_error": "In our tests on over 100 crystals, our DFT code's and VASP's mean charges of an element differed by 0.01 e in the median, and by about 0.3 e at most, in perchlorates, where our DFT code's match a calculation with all the electrons."}, "notes": ["A Bader charge is not an oxidation state: in a salt it's usually smaller, and in an alloy it also counts how the atoms share the space.", "Our own script averages the atoms' charges, and gives any maximum of the density on a bond between two like atoms of a non-metal or metalloid to those atoms.", "The values leave out spin–orbit coupling.", "The remaining notes are on the crystal's structure and ground state.", "r²SCAN+rVV10 puts Cu's and Ag's filled d levels too high, so such a compound's gap is typically 1 to 2 eV too narrow, and can close."], "values": {"mean_charges_e": {"Li": 0.91, "Ag": 0.54, "Hg": 0.72, "Br": -0.48}, "mean_basin_volumes_Å3": {"Li": 3.8, "Ag": 19.4, "Hg": 25.4, "Br": 33.3}}, "structure": {"cell": {"a": 7.097, "c": 18.853}, "sites": [["Li", "3a", 0, 0, 0], ["Ag", "3b", 0, 0, 0.5], ["Hg", "6c", 0, 0, 0.2521], ["Br", "18f", 0.0113, 0.368, 0.7488]], "relaxed_in": "r²SCAN+rVV10", "starting_structure": "a calculated one from the Alexandria database"}, "ground_state": {"method": "r²SCAN+rVV10", "program": "our DFT code", "energy_above_hull_meV_per_atom": 30, "magnetic_order": "none"}, "run_times": {"this_property": ["Our DFT code, r²SCAN+rVV10 single point with Bader charges (10 atoms, 162 k-points): 39 s on 4 vCPUs (Intel Xeon)."]}}